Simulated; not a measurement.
{"formula": "Ga8O5(BO4)(BO3)3", "space_group": "Cm", "property": "large polarons", "method": {"name": "r²SCAN, by Fröhlich's model and Feynman's solution of it, from the band masses, the Born charges and the vibrations at Γ", "program": "dft", "known_error": "In our tests on six simple semiconductors and halides, the electrons' coupling lay within 20% of the value that follows from measurements in five (listed by Devreese, arXiv:cond-mat/0004497) and was half of it in CuCl (whose measured phonon we took from memory), and holes, edges of d or f bands and compounds of Pb, Bi or Po weren't tested."}, "notes": ["Masses are in electron masses, at the polar phonons' energy from each band edge, and α is the Fröhlich coupling. The model leaves out short-range forces, which can trap a carrier whatever its α.", "Here k is in the reciprocal vectors of the cell that is given.", "The remaining notes are on the crystal's structure and ground state.", "The gap in r²SCAN is typically 20 to 30% too narrow, by our tests."], "caution": "Some of these results are doubtful; see the notes after them.", "structure": {"cell": {"a": 15.157, "b": 5.738, "c": 10.84, "beta": 134.01}, "sites": [["Ga", "2a", 0, 0, 0], ["Ga", "2a", 0.014, 0, 0.5555], ["Ga", "2a", 0.1478, 0, 0.4558], ["Ga", "2a", 0.8184, 0, 0.1646], ["Ga", "4b", 0.2423, 0.2491, 0.3237], ["Ga", "4b", 0.2455, 0.2474, 0.8314], ["B", "2a", 0.2048, 0, 0.0426], ["B", "2a", 0.4914, 0, 0.0368], ["B", "2a", 0.4916, 0, 0.5978], ["B", "2a", 0.7285, 0, 0.5608], ["O", "2a", 0.0735, 0, 0.9248], ["O", "2a", 0.127, 0, 0.245], ["O", "2a", 0.1935, 0, 0.6727], ["O", "2a", 0.2475, 0, 0.9548], ["O", "2a", 0.3659, 0, 0.478], ["O", "2a", 0.6141, 0, 0.1747], ["O", "2a", 0.7501, 0, 0.7058], ["O", "2a", 0.7858, 0, 0.9693], ["O", "2a", 0.8491, 0, 0.4249], ["O", "2a", 0.9879, 0, 0.3558], ["O", "4b", 0.0581, 0.2953, 0.66], ["O", "4b", 0.2178, 0.2927, 0.4862], ["O", "4b", 0.2584, 0.2127, 0.162], ["O", "4b", 0.4263, 0.2079, 0.9642]], "relaxed_in": "r²SCAN", "starting_structure": "a calculated one from the Materials Project"}, "values": {"electron_frohlich_coupling": 1.89, "electron_polaron_binding_meV": 146, "electron_polaron_mass_m_e": 0.61, "hole_frohlich_coupling": 13.8, "hole_polaron_binding_meV": null, "hole_polaron_mass_m_e": null, "mean_longitudinal_polar_phonon_meV": 75}, "ground_state": {"method": "r²SCAN", "program": "dft", "energy_above_hull_meV_per_atom": 31, "magnetic_order": "none"}, "notes_on_the_results": {"notes": ["ε∞ is 3.00 and ε₀ is 7.83, and 1/ε∞ − 1/ε₀, as a mean over directions, is 0.205. The longitudinal polar modes that screen most lie between 38 and 167 meV. One mean stands for them only roughly.", "Electrons, at Γ: the conductivity mass is 0.43, and α uses ⟨√m⟩² = 0.43. Summed over the polar modes, α is 1.89, and with a mean phonon of 75 meV the length √(ħ/2mω) is 10.9 Å. The polaron is bound by 146 meV, and its mass is 0.61.", "Holes, at the zone-boundary point k = (1, 0, −0.5): the conductivity mass is 16, and α uses ⟨√m⟩² = 22. Summed over the polar modes, α is 13.80, and with a mean phonon of 74 meV the length √(ħ/2mω) is 1.5 Å. The polaron is bound by 1710 meV, and its mass is 19000. With the band's anisotropy, the coupling is taken to add to the polaron's mass as α = 16.35 would in a round band. By direction and band, the masses run from about 10 to 85 or more, so one mass stands for them only roughly. The polaron's binding and mass count as no value, since so strongly coupled a carrier may well trap itself and hop, which a large polaron's model doesn't describe.", "The remaining notes are on the crystal's structure and ground state.", "Learned potentials relaxed some other structures of this formula and put them higher, and DFT didn't calculate them, so one may still be lower."]}, "run_times": {"this_property": ["r²SCAN DFPT Γ-point phonons, permittivity and Born charges with their ground state (30 atoms, 36 k-points, further k-points of its own for the field's response): 1.7 min on 16 vCPUs (AMD EPYC).", "r²SCAN single point with band energies, 2 runs (30 atoms, 36 k-points, bands at 105 k-points): 21 to 90 s each on 16 vCPUs.", "Together these used 57 vCPU-minutes."]}}